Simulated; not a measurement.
{"formula": "Sc5RuRh4", "space_group": "P4/mmm", "property": "Mössbauer parameters", "of": {"nucleus": "99Ru"}, "method": {"name": "r²SCAN", "program": "dft", "known_error": "In our tests its isomer shifts missed 11 measured ones by 0.06 mm/s on average, of a range of 1.9."}, "notes": ["The parameters are for atoms at rest. Velocities are for the γ ray of 89.4 keV. The coupling is eQVzz, for the excited level's tabulated quadrupole moment Q of +231 mb (Stone, IAEA, INDC(NDS)-0833, 2021).", "The isomer shift is against Ru metal, from the density at the nucleus by a straight line that is fitted to the measured shifts of 11 sites. Four of those are complex ions, which we calculated in salts of our own choice. We haven't compared this nucleus's calculated couplings with measured ones."], "values": {"sites": {"Ru": {"isomer_shift_mm_per_s": -0.11, "quadrupole_coupling_mm_per_s": 0.25, "Vzz_1e21_V_per_m2": 3.27, "asymmetry": 0, "Vzz_axis": "along c"}}}, "structure": {"cell": {"a": 3.205, "c": 16.029}, "sites": [["Sc", "1a", 0, 0, 0], ["Sc", "2g", 0, 0, 0.2017], ["Sc", "2g", 0, 0, 0.4032], ["Ru", "1d", 0.5, 0.5, 0.5], ["Rh", "2h", 0.5, 0.5, 0.0998], ["Rh", "2h", 0.5, 0.5, 0.2988]], "relaxed_in": "r²SCAN", "starting_structure": "a calculated one from the Open Quantum Materials Database"}, "ground_state": {"method": "r²SCAN", "program": "dft", "energy_above_hull_meV_per_atom": 6, "magnetic_order": "none"}, "notes_on_the_results": {"notes": ["By Löwdin's projections, Ru's d orbitals hold 7.61 electrons, and dxy + dx²−y² − (dxz + dyz)/2 − dz² is −0.02, with z along the axis of Vzz. These counts move charge from anions to cations, so they compare only between sites with like neighbours, and to about 0.03 electron. A positive imbalance makes Vzz more positive, but uneven p orbitals, which aren't counted, often outweigh it."]}, "run_times": {"this_property": ["r²SCAN single point with electric field gradients (10 atoms, 2,400 k-points): 18 s on 16 vCPUs (AMD EPYC).", "r²SCAN single point with electric field gradients (10 atoms, 1,176 k-points): 26 s on 4 vCPUs (AMD EPYC).", "r²SCAN single point (10 atoms, 512 k-points): 23 s on 4 vCPUs (AMD EPYC).", "Together these used 8.1 vCPU-minutes."]}}